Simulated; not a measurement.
{"formula": "PtSe", "space_group": "P4_2/m", "property": "Bader charges", "method": {"name": "r²SCAN, with Bader's analysis of the density", "program": "our DFT code", "known_error": "In our tests on over 100 crystals, our DFT code's and VASP's mean charges of an element differed by 0.01 e in the median, and by about 0.3 e at most, in perchlorates, where our DFT code's match a calculation with all the electrons."}, "notes": ["A Bader charge is not an oxidation state: in a salt it's usually smaller, and in an alloy it also counts how the atoms share the space.", "Our own script averages the atoms' charges, and gives any maximum of the density on a bond between two like atoms of a non-metal or metalloid to those atoms.", "The values leave out spin–orbit coupling."], "caution": "The crystal's structure or ground state is in some doubt; see the notes after the results.", "values": {"mean_charges_e": {"Pt": 0.06, "Se": -0.06}, "mean_basin_volumes_Å3": {"Pt": 21.0, "Se": 18.7}}, "structure": {"cell": {"a": 6.761, "c": 6.948}, "sites": [["Pt", "2c", 0, 0.5, 0], ["Pt", "2e", 0, 0, 0.25], ["Pt", "4j", 0.4707, 0.2573, 0], ["Se", "8k", 0.194, 0.3072, 0.2274]], "relaxed_in": "r²SCAN", "starting_structure": "a calculated one from the Open Quantum Materials Database"}, "ground_state": {"method": "r²SCAN", "program": "our DFT code", "energy_above_hull_meV_per_atom": 17, "magnetic_order": "none"}, "notes_on_the_results": {"notes": ["The remaining notes are on the crystal's structure and ground state.", "The ground state's band edges weren't searched for again with spin–orbit coupling, so its gap with that may be too wide.", "In r²SCAN, a gap as narrow as this crystal's is often half the real one, or less."]}, "run_times": {"this_property": ["Our DFT code, r²SCAN single point with Bader charges (16 atoms, 128 k-points): 38 s on 4 vCPUs (AMD EPYC)."]}}